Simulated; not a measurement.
{"material": "amorphous Si₄₇N₂₅H₁₉C₉ at 2.020 g/cm³", "nominal_atomic_percent": {"C": 9.0, "H": 19.0, "N": 25.0, "Si": 47.0}, "how_its_cells_were_made": "Learned potentials (NEPs) cooled 6 melts of about 114 atoms (starting temperature 3300 to 3900 K) at 7.1 to 8.6 K/ps, at the stated density. Of several coolings of each, the amorphous one of lowest energy was annealed by the learned potential PET-MAD. The amorphous ones were 3 from NEP89 and 3 from the NEP fitted to PBEsol. VASP, in r²SCAN+rVV10 without spin, then relaxed each glass's atoms at 0 K. Springs hindered gas molecules from forming while it was hot. The density is an input. So fast a quench leaves far more dangling bonds than a real film has, and the composition may really crystallise or unmix.", "cell": "Number 6 of 6. One cell's values scatter about the glass's.", "atoms_in_the_cell": {"C": 10, "H": 22, "N": 28, "Si": 53}, "structure": {"method": "A learned potential's quench, last relaxed in r²SCAN+rVV10 by our DFT code.", "cubic_cell_side_angstrom": 11.848, "positions_angstrom": {"C": [[11.76, 1.78, 4.82], [1.75, 6.36, 1.6], [6.72, 0.07, 0.71], [2.17, 1.0, 8.93], [7.67, 11.59, 10.47], [2.62, 6.39, 2.84], [5.35, 7.1, 4.9], [6.76, 0.58, 11.31], [6.62, 0.77, 1.99], [2.08, 0.8, 0.23]], "H": [[7.25, 10.58, 10.32], [1.84, 0.58, 1.28], [11.51, 0.38, 7.34], [7.11, 10.9, 0.81], [7.66, 0.86, 2.32], [1.55, 1.33, 8.09], [3.93, 11.12, 10.72], [5.88, 6.6, 4.08], [6.64, 5.4, 6.36], [3.75, 6.17, 10.54], [11.44, 2.65, 7.45], [3.55, 5.82, 2.72], [7.58, 10.53, 6.06], [5.16, 8.13, 4.61], [2.4, 1.27, 6.05], [2.69, 3.68, 9.15], [11.56, 7.65, 6.27], [1.48, 0.77, 9.73], [4.39, 6.61, 5.05], [2.88, 7.39, 3.19], [6.5, 10.23, 3.47], [2.69, 0.09, 8.62]], "N": [[9.96, 11.6, 1.16], [2.03, 1.36, 3.47], [6.68, 3.18, 3.36], [8.8, 4.44, 1.88], [9.11, 1.93, 9.25], [8.56, 4.42, 7.81], [4.3, 2.35, 10.74], [1.1, 4.04, 2.94], [8.71, 4.22, 4.92], [7.01, 0.73, 7.67], [11.48, 2.63, 10.72], [4.25, 2.37, 1.82], [4.34, 2.28, 4.7], [9.37, 11.07, 8.34], [9.22, 2.15, 0.34], [4.23, 11.65, 3.19], [9.2, 0.79, 6.0], [6.56, 3.0, 6.29], [9.35, 2.0, 3.21], [4.37, 2.26, 7.71], [1.92, 3.4, 0.37], [6.64, 2.96, 9.31], [10.31, 11.32, 3.89], [11.36, 4.74, 0.63], [6.63, 3.27, 0.39], [11.7, 1.92, 1.7], [9.03, 4.27, 10.7], [6.54, 0.67, 4.81]], "Si": [[9.54, 11.35, 11.29], [6.01, 2.52, 1.86], [10.34, 4.8, 5.4], [1.77, 8.82, 10.82], [5.95, 11.61, 3.41], [3.36, 7.23, 9.56], [0.9, 8.27, 6.97], [10.17, 7.58, 0.48], [1.37, 0.55, 4.88], [3.39, 2.37, 9.21], [6.35, 7.04, 6.48], [7.55, 0.17, 6.09], [8.41, 3.51, 3.34], [6.07, 2.34, 4.77], [10.76, 10.15, 5.16], [10.05, 1.06, 4.5], [11.12, 6.26, 3.82], [10.25, 11.54, 6.94], [10.68, 10.56, 2.37], [8.34, 3.48, 9.26], [2.85, 10.93, 11.74], [3.5, 2.57, 6.19], [1.99, 4.43, 6.18], [1.15, 4.68, 1.27], [1.21, 9.91, 5.0], [10.88, 4.33, 10.86], [11.8, 3.16, 6.1], [9.8, 5.69, 7.47], [1.84, 6.21, 7.88], [0.88, 7.87, 1.07], [1.22, 9.77, 2.54], [0.66, 2.4, 3.17], [3.7, 1.45, 3.24], [11.55, 6.04, 9.09], [8.24, 0.44, 8.88], [5.62, 7.8, 8.53], [0.73, 2.13, 0.17], [7.72, 4.22, 6.32], [3.55, 10.25, 2.14], [9.75, 9.75, 9.54], [3.28, 2.29, 0.35], [7.85, 8.43, 8.73], [9.46, 8.62, 2.36], [8.58, 7.57, 6.66], [10.19, 5.57, 1.68], [9.78, 8.1, 4.63], [10.03, 1.46, 1.66], [1.49, 5.39, 4.0], [8.36, 3.62, 0.38], [6.05, 2.31, 10.86], [10.04, 1.65, 10.67], [6.11, 2.21, 7.8], [11.79, 8.49, 9.23]]}}, "density": {"method": "It's an input.", "g_per_cm3": 2.02}, "pressure": {"method": "The static pressure at that density, in r²SCAN+rVV10 by our DFT code.", "known_error": "It was within 1.5 GPa of VASP's in 19 films. It depends on the quench, and isn't a prediction of a deposited film's stress.", "gpa": -3.4}, "thermal_conductivity": {"method": "Calculated by the harmonic theory of Allen and Feldman, in r²SCAN+rVV10 without spin, by our plane-wave PAW DFT code. That relaxed the cell's atoms again at its volume, to 0.003 eV/Å, and found its force constants by perturbation theory, at 500 eV and the k-point (¼, ¼, ¼). They were interpolated to 4×4×4 wavevectors. The long-ranged forces of the Born charges are left out in this cell, where the filled and empty levels at that k-point, which may be a defect's, lie within 0.5 eV, and the levels there are smeared by 0.05 eV. A mode's diffusivity sums its couplings to the others by the heat flux, and we gave that sum's delta function a Gaussian's standard deviation of 1.5 meV, which is four spacings of the lower half of the modes. The modes have Bose–Einstein statistics, and the structure is frozen at every temperature. Anharmonicity, the long free paths of sound waves, any electrons' heat and a film's interfaces are left out.", "known_error": "It failed its check, and can read far too low. For 17 films of silicon nitride, silicon and carbon at room temperature, it gave a median 0.7 of the measured value, and 0.4 to 1.0 for eight in ten. It told them apart no better than one constant does. Hydrogenated silicon came out at a third of the measured value, and a bulk diamond-like carbon at under a tenth. Three carbon films read 0.8 to 1.5 at room temperature, and 0.4 to 0.9 at 100 K.", "cautions": ["Some of these results are doubtful; see the notes after them."], "at_300_k_w_per_m_k": 0.663, "along_x_y_and_z_at_300_k_w_per_m_k": [0.656, 0.401, 0.93], "by_temperature_w_per_m_k": {"100 K": 0.321, "150 K": 0.461, "200 K": 0.554, "250 K": 0.618, "300 K": 0.663, "400 K": 0.718, "500 K": 0.75, "600 K": 0.769}, "notes_on_the_results": {"cautions": ["In this cell, halving or doubling the Gaussian changes the value at 100 K by 11%."]}}, "notes_on_the_results": {"remarks": ["The cells that count have small voids, as 2% of their volume lies over 2.5 Å from any atom."]}, "run_times": ["r²SCAN+rVV10 relaxation, perturbation theory and Allen–Feldman sums in our DFT code (113 atoms): 844 s on 16 vCPUs (AMD EPYC)."]}